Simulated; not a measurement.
{"formula": "ScCoZn3", "space_group": "P-1", "property": "magnetic ground state among collinear orders", "method": {"name": "r²SCAN", "program": "dft", "known_error": "On metals of V to Ni other than oxides and halides in our tests, it told rightly whether a magnet has a net moment or is an antiferromagnet in 82 of 96, made strong magnets' net moments 14% too large on average, and gave moments to 13 of 22 that have no magnetic order. Its competing phases and elements may have used any of our builds. Put on one zero, their energies agreed within 0.13 meV per atom in nine of ten, but about one magnetic run in fifty ended in another state."}, "notes": ["The moments are spins alone, and a site's is that within a sphere whose radius is about 0.4 of its atom's shortest bond.", "Moments that are too large can reverse the polarisation's sign, as they do in iron.", "r²SCAN puts the magnetic metals Cr, Fe and Co too low in energy beside many of their compounds, so one that has been made can seem unstable, most of all where that element is among its competing phases.", "In our tests r²SCAN made most magnetic metals' net moments too large, a few by over half. A weak moment can be several times too large, and even a large one may not be real."], "caution": "Some of these results are doubtful; see the notes after them.", "values": {"magnetic_order": "ferromagnetic", "kind_of_order_is_decided_in_this_method": true, "net_moment_μB_per_formula_unit": 0.51, "magnetisation_T": 0.08, "site_moments_μB": {"Sc": -0.12, "Co": 0.78}, "spin_polarisation_at_fermi_level_percent": -23, "list_of_orders": [{"order": "parallel spins", "energy_meV_per_magnetic_atom": 0}, {"order": "spins opposed in all of the Co–Co pairs at 2.87 Å, all at 4.32 Å and none at 6.49 Å (0.6 μB on Co)", "energy_meV_per_magnetic_atom": 5.2}, {"order": "spins opposed in 1/4 of the Co–Co pairs at 2.87 Å, 3/4 at 4.32 Å and 1/4 at 6.49 Å (0.5 μB on Co)", "energy_meV_per_magnetic_atom": 6.7}, {"order": "spins opposed in none of the Co–Co pairs at 2.87 Å, all at 4.32 Å and none at 6.49 Å", "energy_meV_per_magnetic_atom": 8.3}]}, "structure": {"cell": {"a": 4.809, "b": 5.092, "c": 6.547, "alpha": 83.34, "beta": 70.29, "gamma": 88.72}, "sites": [["Sc", "2i", 0.0882, 0.2348, 0.1076], ["Co", "2i", 0.3519, 0.7575, 0.0271], ["Zn", "2i", 0.045, 0.2877, 0.6294], ["Zn", "2i", 0.4641, 0.9521, 0.3254], ["Zn", "2i", 0.4956, 0.4544, 0.3073]], "relaxed_in": "r²SCAN", "starting_structure": "a calculated one from the Alexandria database"}, "ground_state": {"method": "r²SCAN", "program": "dft", "energy_above_hull_meV_per_atom": 102}, "notes_on_the_results": {"notes": ["By their coarse meshes of k-points, the list's energies can be several meV off.", "The polarisation is averaged over about 0.1 eV, and is negative since it favours the minority spin.", "The crystal's relaxation began in space group P2_1/m with 10 atoms in the primitive cell, and didn't keep that symmetry.", "This is the lowest state found from 14 collinear starts. The list's distances and energies, per Co, are from rougher runs with fewer k-points, on the structure to which parallel spins first relaxed. With the two compared states relaxed and with the full k-points, the best other state of short period lies 18.5 meV per Co higher. An order that turns over less often, as with two layers up and two down, or unevenly, as with one spin in four, lies closer to parallel spins, at +7.8 meV per Co with the full k-points, but isn't counted as the best other state. The list leaves out further states, from +9.3 up.", "Parallel spins gain 11.8 meV per Co by a distortion that changes the crystal's symmetry, to which an opposed order led.", "Another order, which lay 5.2 meV per Co above parallel spins in the rougher runs, has no final run on this state's structure. So their lead may be smaller."]}}